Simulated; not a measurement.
{"formula": "CuSnSb2", "space_group": "I-42d", "property": "plasma frequency and Fermi velocity", "method": {"name": "r²SCAN+rVV10", "program": "The DFT code and BoltzTraP2 26.3.1", "known_error": "In our tests on 28 metals, its plasma frequencies missed the measured ones by 13% in the median and were mostly too high, most of all in the magnets Fe and FeSn, at 1.7 and 2.6 times the measured."}, "notes": ["BoltzTraP2 interpolated the bands from 288 irreducible k-points. The sums over the Fermi surface are at 300 K, without spin–orbit coupling. The plasma frequency is Drude's, unscreened. All electrons are taken to have one mean free path λ, which isn't calculated. Correlations that make electrons heavier are left out."], "structure": {"cell": {"a": 6.157, "c": 12.276}, "sites": [["Cu", "4a", 0, 0, 0], ["Sn", "4b", 0, 0, 0.5], ["Sb", "8d", 0.2045, 0.25, 0.125]], "relaxed_in": "r²SCAN+rVV10", "starting_structure": "a calculated one from the Alexandria database"}, "values": {"plasma_frequency_eV": 4.24, "rms_fermi_velocity_1e5_m_per_s": 6.11, "resistivity_times_mean_free_path_1e-16_ohm_m2": 18.6, "lowest_plasma_frequency_eV": 4.22, "highest_plasma_frequency_eV": 4.29, "resistivity_times_mean_free_path_along_best_axis_1e-16_ohm_m2": 18.6, "resistivity_times_mean_free_path_along_worst_axis_1e-16_ohm_m2": 18.7}, "ground_state": {"method": "r²SCAN+rVV10", "program": "dft", "energy_above_hull_meV_per_atom": 91, "magnetic_order": "none"}, "notes_on_the_results": {"notes": ["The plasma frequency is 4.22 eV in the ab plane and 4.29 along c, with a root mean square of 4.24. On their own k-mesh, these sums have 0.54 states per eV and atom at the Fermi level.", "The resistivity times λ is 18.6 × 10⁻¹⁶ Ω m² in the ab plane and 18.7 along c, with a harmonic mean of 18.6."]}, "run_times": {"this_property": ["r²SCAN+rVV10 single point with band energies (8 atoms, 200 k-points, bands at 46 k-points): 30 s on 4 vCPUs (Intel Xeon).", "r²SCAN+rVV10 single point with band energies, 4 runs (8 atoms, 200 k-points): from 11 s (bands at 100 k-points) to 32 s (bands at 320 k-points) on 16 vCPUs, summing to 79 s.", "BoltzTraP2, band interpolation and Boltzmann transport, 3 runs (8 atoms, 4 bands): from 5 s (46 irreducible k-points) to 6 s (288 irreducible k-points) on 4 vCPUs (AMD EPYC), summing to 16 s.", "Together these used 24 vCPU-minutes."]}}